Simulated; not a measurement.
{"formula": "NbPd9Ga2", "space_group": "P4/mmm", "property": "relaxed structure and formation energy", "method": {"name": "r²SCAN", "program": "dft", "known_error": "On alloys and other crystals with few anions or none in our tests, it missed measured formation enthalpies by 0.05 eV per atom and volumes by 1.5% on average. Its competing phases and elements may have used any of our builds. Put on one zero, their energies agreed within 0.13 meV per atom in nine of ten, but about one magnetic run in fifty ended in another state."}, "notes": ["A learned potential took the relaxation's first steps, and DFT finished it. No distortion of lower symmetry was looked for, except any that an order of spins or orbitals brings, so the crystal may be unstable against one.", "The hull is built from a list of measured and predicted phases of these elements, in the same method. Most of those were relaxed by a learned potential and then loosely by DFT, which in a few left the potential's cell as it was.", "In our tests the cohesive energies of 22 transition metals missed by 0.4 eV per atom on average, and a compound carries its elements' errors in proportion.", "The states at the Fermi level are averaged over about 0.1 eV.", "A label such as Pd1 counts that element's sites, in the structure's order.", "The formation energy is relative to bcc Nb, fcc Pd (ferromagnetic in r²SCAN, unlike the real metal; the moments lower that metal by about 10 meV per Pd atom) and α-Ga.", "Our list of phases has no other structure of this formula, so none was compared."], "structure": {"cell": {"a": 3.911, "c": 11.671}, "sites": [["Nb", "1a", 0, 0, 0], ["Pd", "1c", 0.5, 0.5, 0], ["Pd", "2e", 0, 0.5, 0.5], ["Pd", "2h", 0.5, 0.5, 0.3329], ["Pd", "4i", 0, 0.5, 0.1654], ["Ga", "2g", 0, 0, 0.3418]], "relaxed_in": "r²SCAN", "before_relaxation": {"source": "a calculated one from the Alexandria database", "space_group": "P4/mmm", "cell": {"a": 3.948, "c": 11.778}, "sites": [["Nb", "1a", 0, 0, 0], ["Pd", "1c", 0.5, 0.5, 0], ["Pd", "2e", 0, 0.5, 0.5], ["Pd", "2h", 0.5, 0.5, 0.333], ["Pd", "4i", 0, 0.5, 0.1654], ["Ga", "2g", 0, 0, 0.3406]]}}, "values": {"formation_energy_eV_per_atom": -0.493, "energy_above_hull_meV_per_atom": 8, "cohesive_energy_eV_per_atom": 4.58, "band_gap_eV": 0.0, "states_at_fermi_level_per_eV_per_atom": 0.38, "unenhanced_sommerfeld_coefficient_mJ_per_K2_per_mol_of_atoms": 0.88, "density_g_per_cm3": 11.07, "volume_Å3_per_atom": 14.88, "magnetic_order": "none", "dimensions_of_bonding": 3, "is_polar": false, "nearest_neighbours_Å": {"Pd–Ga": 2.69, "Nb–Pd": 2.75, "Pd–Pd": 2.75}, "neighbours": {"Nb": "12 Pd (8 at 2.75 and 4 at 2.77 Å) [cuboctahedron]", "Pd1": "8 Pd at 2.75 Å and 4 Nb at 2.77 Å [cuboctahedron]", "Pd2": "4 Ga at 2.69 Å and 8 Pd (4 at 2.76 and 4 at 2.77 Å) [cuboctahedron]", "Pd3": "8 Pd (4 at 2.76 and 4 at 2.77 Å) and 4 Ga at 2.77 Å [cuboctahedron]", "Pd4": "2 Nb at 2.75 Å, 8 Pd (2 at 2.75 and 6 at 2.77 Å) and 2 Ga at 2.84 Å [cuboctahedron]", "Ga": "12 Pd (4 at 2.69, 4 at 2.77 and 4 at 2.84 Å) [cuboctahedron]"}, "shortest_distances_of_other_pairs_Å": {"Ga–Ga": 3.69, "Nb–Nb": 3.91, "Nb–Ga": 3.99}, "lowest_mixture_of_other_formulas": [{"formula": "Pd2Ga", "space_group": "Pnma", "share_of_atoms": 0.5, "formation_energy_eV_per_atom": -0.645, "structure_is_from": "the Materials Project"}, {"formula": "NbPd5", "space_group": "Cmmm", "share_of_atoms": 0.5, "formation_energy_eV_per_atom": -0.357, "structure_is_from": "Alexandria"}], "energy_above_that_mixture_meV_per_atom": 8}, "notes_on_the_results": {"notes": ["The relaxed crystal is itself among the listed phases, one from Alexandria.", "No lower state came from starting with parallel or opposed spins."]}, "run_times": {"relaxation_and_ground_state": ["The learned potential PET-MAD, first guess at the structure, which DFT may not use (12 atoms): 16 s on 4 vCPUs (AMD EPYC).", "r²SCAN single point, 9 runs (12 atoms): from 11 s (243 k-points, light settings) to 25 s (243 k-points, spin-polarised, light settings) on 4 vCPUs (AMD EPYC), summing to 2.7 min.", "r²SCAN single point, 3 runs (24 atoms, spin-polarised, light settings): from 12 s (100 k-points) to 22 s (128 k-points) on 16 vCPUs (AMD EPYC), summing to 49 s.", "r²SCAN relaxation (12 atoms, 196 k-points, 5 steps): 10 s on 16 vCPUs (AMD EPYC).", "r²SCAN single point with band energies (12 atoms, 256 k-points, bands at 126 k-points): 15 s on 16 vCPUs (AMD EPYC).", "Together these used 32 vCPU-minutes."]}}